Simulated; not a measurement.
{"formula": "Mg2TiO4", "space_group": "Fd-3m", "property": "Seebeck coefficient against doping and temperature", "of": {"carriers": "holes"}, "method": {"name": "Boltzmann equation at a constant relaxation time, on HSE06's bands with spin–orbit coupling, as our own script fitted them to its levels and r²SCAN's", "program": "The DFT code and BoltzTraP2 26.3.1", "known_error": "In our only tests with gaps over 1 eV in r²SCAN, on three oxides and TiCoSb, whose gaps reach 2.2 eV, it fell short of all 14 measured coefficients, typically by a third."}, "notes": ["BoltzTraP2 interpolated the bands from 69 k-points that symmetry leaves distinct, and misses further points near the edges by about 2 meV.", "Each mass is that of one parabolic band with as many holes and the same conductivity or Seebeck coefficient.", "While one sign of carrier conducts, the coefficient depends on how the relaxation time changes with energy, and not on its length. The second set of values has scattering in proportion to the density of states, which in doped crystals missed measurements by more, nearly always falling short, and sometimes had the wrong sign.", "Doping only moves the Fermi level in the static crystal's bands, which is crude at 10²¹ per cm³. Phonon drag and polarons are left out, and whether the crystal can be so doped or so heated isn't calculated.", "The remaining notes are on the crystal's structure and ground state.", "In a wide-gap oxide of Ti, V, Nb, Ta, Mo or W, the gap in r²SCAN is typically 0 to 15% below the measured edge of absorption, by our tests."], "caution": "Some of these results are doubtful; see the notes after them.", "values": {"net_doping_per_cm3": [1e+18, 1e+19, 1e+20, 1e+21], "seebeck_coefficient_microvolt_per_K": {"300 K": [809, 611, 413, 221], "600 K": [884, 685, 487, 290], "900 K": [923, 725, 527, 329]}, "seebeck_coefficient_with_scattering_by_density_of_states_microvolt_per_K": {"300 K": [717, 519, 324, 152], "600 K": [830, 632, 434, 240], "900 K": [894, 696, 498, 303]}, "conductivity_over_relaxation_time_1e18_per_ohm_m_s": {"300 K": [0.01, 0.1, 1.0, 9.9], "600 K": [0.0068, 0.068, 0.68, 6.5], "900 K": [0.005, 0.05, 0.5, 4.9]}, "fermi_level_below_the_valence_band_top_eV": {"300 K": [-0.17, -0.11, -0.05, 0.02], "600 K": [-0.41, -0.29, -0.18, -0.05], "900 K": [-0.68, -0.5, -0.32, -0.14]}, "conductivity_mass_in_electron_masses": {"300 K": [2.7, 2.7, 2.8, 2.9], "600 K": [4.2, 4.2, 4.2, 4.3], "900 K": [5.6, 5.6, 5.6, 5.7]}, "seebeck_mass_in_electron_masses": {"300 K": [12, 12, 12, 11], "600 K": [10, 10, 10, 10], "900 K": [9.3, 9.3, 9.3, 9.2]}, "highest_power_factor_over_relaxation_time_1e10_W_per_m_K2_s": {"300 K": 48, "600 K": 55, "900 K": 53}, "doping_at_that_power_factor_per_cm3": {"300 K": 1e+21, "600 K": 1e+21, "900 K": 1e+21}, "seebeck_coefficient_at_that_power_factor_microvolt_per_K": {"300 K": 221, "600 K": 290, "900 K": 329}, "gap_of_these_bands_eV": 6.29}, "structure": {"origin_choice": 2, "cell": {"a": 8.378}, "sites": [["Mg", "16c", 0, 0, 0], ["Ti", "8b", 0.375, 0.375, 0.375], ["O", "32e", 0.2482, 0.2482, 0.2482]], "relaxed_in": "r²SCAN", "starting_structure": "a calculated one from the Open Quantum Materials Database"}, "ground_state": {"method": "r²SCAN", "program": "dft", "energy_above_hull_meV_per_atom": 0, "magnetic_order": "none"}, "notes_on_the_results": {"notes": ["The bands are r²SCAN's, corrected by a fit to HSE06's own levels at 35 k-points. Near the edges the fit misses a point that is left out of it by about 3 meV, on average.", "The bands have a gap of 6.29 eV, against a gap of 5.00 eV in r²SCAN with spin–orbit coupling.", "Within 0.3 eV of their top, the valence bands have maxima at Γ (one valley, shared by 2 bands), at X (3 valleys, shared by 2 bands, 0.02 eV lower), at Γ (one valley, 0.02 eV lower), at L (4 valleys, 0.13 eV lower) and further off at other points. Valleys with a barrier of under 15 meV between them count as one.", "The highest power factor is sought among the dopings of 10¹⁷ to 10²¹ per cm³ that give the coefficient the carriers' own sign, and leave the Fermi level within 0.5 eV of the gap. At 300, 600 and 900 K it is still rising at one of those limits."]}, "run_times": {"this_property": ["r²SCAN+SOC single point with band energies, 3 runs (14 atoms, 4×4×4 k-mesh): from 8 s (bands at 15 k-points) to 16 s (bands at 67 k-points) on 16 vCPUs (AMD EPYC), summing to 33 s.", "r²SCAN+SOC single point with band energies (14 atoms, 4×4×4 k-mesh, bands at 4 k-points): 10 s on 4 vCPUs (AMD EPYC).", "Gaussian-process model of a hybrid's correction to the bands, 3 runs: 2 to 3 s each on 4 vCPUs (AMD EPYC), summing to 7 s.", "HSE06+SOC single point with band energies, 2 runs (14 atoms, 3×3×3 k-mesh, light settings): 53 s (bands at 13 k-points) and 63 s (bands at 18 k-points) on 16 vCPUs (AMD EPYC).", "BoltzTraP2, band interpolation and Boltzmann transport (14 atoms, 19 bands, 69 irreducible k-points): 11 s on 4 vCPUs (AMD EPYC).", "BoltzTraP2, band interpolation and search for valleys (14 atoms, 19 bands, 69 irreducible k-points): 4 s on 4 vCPUs (AMD EPYC).", "Together these used 42 vCPU-minutes."]}}